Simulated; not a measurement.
{"series": "Guests making the same hops into vacancies of amorphous Zr₄₁Si₁₁N₄₈, in which only the guest changes", "guest": "Bi", "host": "amorphous Zr₄₁Si₁₁N₄₈", "what": "One Bi atom on a site of Zr, hopping into a vacancy of that site's element beside it. A real glass needn't diffuse by vacancies, which can close up, above all when it's warm.", "method": "Plane-wave PAW DFT in our DFT code, in neutral cells at the host's own lattice, with a Gaussian smearing of 0.1 eV and no vibrational terms. r²SCAN relaxed the atoms to about 0.025 eV/Å, and ran climbing-image elastic bands to 0.06, at the one k-point (¼, ¼, ¼) and without the program's default test that a top has only one unstable direction. Its energies are single points with a search for lower electronic states, on a shifted 2×2×2 mesh, with a smooth cutoff centred on 510 eV, and are extrapolated to no smearing. PBEsol and RPBE have the same structures, scaled to the host's volume in that functional, with no relaxation or search of their own, so a very low barrier can come out negative. They start from r²SCAN's state, or for a foreign guest from V to Ni afresh, with a moment on it.", "search": "The learned potential PET-MAD-S 1.6 tried 24 random vacancies, each with up to three of its nearest like atoms. 19 stayed open at both ends of a hop with a barrier, and each took its easiest such hop. r²SCAN ran 11 of them for the host's own atom, and these are among those that it confirmed. So they aren't a fair sample of all its sites, and probably favour that atom over a guest. A guest starts from that atom's band. The potential also relaxed three bowed paths for it, and r²SCAN ran the lowest that went another way, if that was about as low. Other neighbours' hops, and the vacancy's way back round the guest, weren't tried.", "definitions": "The substitution energy is that of exchanging a host atom for the guest, with both elements as reservoirs. It and the binding count from any lower state to which the host relaxed once its atom was put back (host_settled_by_eV). A vacancy's formation energy is against its own element too. The binding is positive where the guest makes the vacancy cheaper to form. The barrier is the path's top over its start. The activation over the host's own atom is the guest's barrier, less that atom's on the same hop and less the binding. An element's reference is its crystal, relaxed in each functional: rhombohedral Bi; hexagonal close-packed Zr. A rate is (kT/h) exp(−barrier/kT), with that prefactor assumed, for a guest that is already at the start. It ignores the hop back, and so is no rate of diffusion. Neighbours lie within 0.45 Å of the sum of the two covalent radii. Charges and volumes are Bader's, and are null where the program warned of unstable basins at or beside the guest, and for Be, whose charges proved erratic. Moments are Hirshfeld's, and in a host that is otherwise no magnet a small one on the cell alone may be an artefact. atoms_near lists those within 3.6 Å of the guest, by their x, y and z from it in Å. band is at the one k-point, and gives each image's distance of the guest from its start in Å, and its energy in eV. Of the other bands, an unfinished one was usually stopped as too high, so its top is no saddle, and one to no well ends under 0.05 eV below its top. band's_warnings are the program's own codes. estimated_change_at_a_relaxed_volume_eV comes from the pressures and the bulk modulus, and isn't included in any value.", "lab_check": "This sort of host hasn't been checked. In metallic glasses, changes between guests in the main method's mean activation over the host's own atom missed those in measured activation energies of diffusion by 105% of their size.", "known_errors": "Sites differ, and one guest's barriers in one host scatter by a median 60% of their mean. A missed path leaves a barrier too high. Twice as many bowed paths from another seed moved 48 barriers by a mean of 0.000 eV (0.0% of their mean size). Going from the one k-point to the mesh moved 1309 barriers of voids and vacancies by a mean of 0.05 eV (5% of their mean size), and a 3×3×3 mesh then moved 16 voids' barriers by a mean of 0.02 eV (1% of their mean size). VASP's r²SCAN, on the same structures, differed from 23 barriers by a mean of 0.005 eV (0.5% of their mean size). The test of a top's order left 13 voids' barriers unchanged, 12 of them in metallic glasses. Three more, in trial cells of nitrides, gave no comparison, as the repeat found a lower start. No larger cell was tried.", "the_host": {"cells": "3 periodic cells with no surface, chosen from four or five for a low energy and no strong Bragg peak, though so small a cell can be partly ordered or demixed. Learned potentials quenched them from the melt (NEP89, under 1 GPa, at about 100 and 500 K/ps; PET-MAD-S 1.6 at about 200 K/ps), with springs to keep hot anions from pairing. The learned PET-MAD-S 1.6 annealed each briefly and kept whichever of 430 or more local disturbances, swaps of unlike atoms among them, lowered it, and r²SCAN relaxed it to about zero stress. Such a glass can still settle further, and a deposited film can be more porous, less pure or crystalline.", "atoms_in_a_cell": {"N": 54, "Si": 12, "Zr": 46}, "in_r²SCAN_without_spin": {"density_g_cm3": 5.44, "one_cell's_rough_bulk_modulus_GPa": 140, "states_at_the_Fermi_level_per_eV_and_atom": 0.15}}, "over_the_hops": {"on_Zr_sites": {"substitution_energy_eV": {"count": 4, "mean": {"r²SCAN": 4.81, "PBEsol": 4.72, "RPBE": 4.51}, "r²SCAN's_range": [3.49, 5.72], "r²SCAN's_standard_error": 0.53, "methods'_agreement_beyond_0.05_eV": {"on_each_member's_sign": {"agree": 4, "disagree": 0}, "on_each_pair's_order": {"agree": 6, "disagree": 0}}}, "binding_to_the_vacancy_eV": {"count": 3, "mean": {"r²SCAN": -0.23, "PBEsol": -0.13, "RPBE": -0.14}, "r²SCAN's_range": [-0.5, -0.04], "r²SCAN's_standard_error": 0.14, "methods'_agreement_beyond_0.05_eV": {"on_each_member's_sign": {"agree": 2, "disagree": 0, "too_close_to_tell": 1}, "on_each_pair's_order": {"agree": 2, "disagree": 0, "too_close_to_tell": 1}}}, "barrier_eV": {"count": 4, "mean": {"r²SCAN": 0.89, "PBEsol": 0.8, "RPBE": 0.76}, "r²SCAN's_range": [0.43, 1.37], "r²SCAN's_standard_error": 0.19, "methods'_agreement_beyond_0.05_eV": {"on_each_member's_sign": {"agree": 4, "disagree": 0}, "on_each_pair's_order": {"agree": 5, "disagree": 1}}}, "activation_over_the_host's_own_atom_eV": {"count": 3, "mean": {"r²SCAN": -0.72, "PBEsol": -0.97, "RPBE": -0.79}, "r²SCAN's_range": [-2.03, 0.59], "r²SCAN's_standard_error": 0.76, "methods'_agreement_beyond_0.05_eV": {"on_each_member's_sign": {"agree": 3, "disagree": 0}, "on_each_pair's_order": {"agree": 3, "disagree": 0}}}}}, "hops": [{"hop": 1, "cell": 1, "between_sites_of": "Zr", "doubts": ["Some of these results are doubtful; see the notes after them."], "barrier_eV": {"r²SCAN": 0.43, "PBEsol": 0.43, "RPBE": 0.4}, "end_over_start_eV": {"r²SCAN": 0.43, "PBEsol": 0.43, "RPBE": 0.4}, "substitution_energy_eV": {"r²SCAN": 4.42, "PBEsol": 4.18, "RPBE": 4.13}, "binding_to_the_vacancy_eV": {"r²SCAN": -0.15, "PBEsol": -0.2, "RPBE": -0.12}, "activation_over_the_host's_own_atom_eV": {"r²SCAN": -2.03, "PBEsol": -2.15, "RPBE": -2.0}, "barrier_of_the_host's_own_atom_eV": {"r²SCAN": 2.61, "PBEsol": 2.78, "RPBE": 2.51}, "vacancy's_formation_energy_with_no_guest_eV": {"r²SCAN": 1.91, "PBEsol": 2.04, "RPBE": 1.53}, "log10_of_the_hop's_rate_per_s": {"100 °C": {"r²SCAN": 7.1, "PBEsol": 7.1, "RPBE": 7.5, "spread": 0.4}, "400 °C": {"r²SCAN": 9.9, "PBEsol": 9.9, "RPBE": 10.2, "spread": 0.3}}, "in_r²SCAN": {"with_no_vacancy": {"distance_from_the_site_Å": 0.7, "neighbours": {"N": {"count": 2, "shortest_Å": 2.25, "mean_Å": 2.25}, "Si": {"count": 1, "shortest_Å": 2.81, "mean_Å": 2.81}, "Zr": {"count": 7, "shortest_Å": 3.14, "mean_Å": 3.37}}, "charge_e": 0.58, "volume_Å³": 25.5, "moment_μB": 0.0}, "at_the_start": {"neighbours": {"N": {"count": 2, "shortest_Å": 2.29, "mean_Å": 2.32}, "Si": {"count": 1, "shortest_Å": 2.74, "mean_Å": 2.74}, "Zr": {"count": 5, "shortest_Å": 3.16, "mean_Å": 3.38}}, "charge_e": 0.76, "volume_Å³": 25.5, "moment_μB": 0.0, "atoms_near": "N -0.82 -0.86 1.96; N 0.94 -2.13 -0.30; Si -2.07 -1.39 -1.13; N 1.19 2.04 -1.43; N -2.50 1.39 0.43; Zr 2.08 2.34 0.40; Zr -0.21 -2.93 1.32; Zr -1.89 1.20 2.38; Zr 2.26 0.89 -2.65"}, "at_the_top": {"neighbours": {"N": {"count": 2, "shortest_Å": 2.3, "mean_Å": 2.38}, "Si": {"count": 1, "shortest_Å": 2.92, "mean_Å": 2.92}, "Zr": {"count": 5, "shortest_Å": 3.04, "mean_Å": 3.36}}, "charge_e": 0.37, "volume_Å³": 27.8, "moment_μB": 0.0, "atoms_near": "N 2.26 -0.35 -0.21; N -1.61 -1.04 1.54; Si 0.32 1.41 2.54; N 1.41 2.14 -1.52; Zr -2.63 -1.51 -0.25; Si -0.12 1.98 -2.34; Zr -2.56 0.88 1.87; Zr -0.21 -2.45 -2.35; Zr 1.05 3.23 0.41; N -2.16 -1.51 -2.25"}, "moving_most_across_the_top": "the guest", "at_the_end": {"neighbours": {"N": {"count": 2, "shortest_Å": 2.3, "mean_Å": 2.38}, "Si": {"count": 1, "shortest_Å": 2.92, "mean_Å": 2.92}, "Zr": {"count": 5, "shortest_Å": 3.04, "mean_Å": 3.36}}, "charge_e": 0.37, "volume_Å³": 27.8, "moment_μB": 0.0}, "jump_Å": 2.81, "neighbours_left_behind": 6, "other_atoms_that_moved_over_1_Å": [], "band": [[0.0, 0.0], [0.4, 0.11], [0.8, 0.21], [1.2, 0.19], [1.6, 0.06], [1.9, 0.07], [2.4, 0.33], [2.8, 0.41]], "band's_warnings": ["barrier_unreliable"], "other_bands'_tops_eV": ["0.41 (to no well)"], "moved_with_spin": false, "rise_in_the_cell's_pressure_from_start_to_top_GPa": -0.02, "estimated_change_at_a_relaxed_volume_eV": {"barrier": 0.0}}, "notes_on_the_results": {"doubts": ["The end lies under 0.05 eV below the top, on the band or in the single points, so the guest may fall straight back."]}}, {"hop": 2, "cell": 2, "between_sites_of": "Zr", "doubts": ["Some of these results are doubtful; see the notes after them."], "barrier_eV": {"r²SCAN": 0.83, "PBEsol": 0.86, "RPBE": 0.7}, "end_over_start_eV": {"r²SCAN": 0.0, "PBEsol": 0.0, "RPBE": -0.05}, "substitution_energy_eV": {"r²SCAN": 5.72, "PBEsol": 5.87, "RPBE": 5.37}, "binding_to_the_vacancy_eV": {"r²SCAN": -0.5, "PBEsol": -0.15, "RPBE": -0.35}, "activation_over_the_host's_own_atom_eV": {"r²SCAN": -0.72, "PBEsol": -1.19, "RPBE": -0.72}, "barrier_of_the_host's_own_atom_eV": {"r²SCAN": 2.05, "PBEsol": 2.2, "RPBE": 1.78}, "vacancy's_formation_energy_with_no_guest_eV": {"r²SCAN": 2.21, "PBEsol": 2.77, "RPBE": 2.02}, "log10_of_the_hop's_rate_per_s": {"100 °C": {"r²SCAN": 1.6, "PBEsol": 1.3, "RPBE": 3.4, "spread": 2.1}, "400 °C": {"r²SCAN": 6.9, "PBEsol": 6.7, "RPBE": 7.9, "spread": 1.2}}, "in_r²SCAN": {"with_no_vacancy": {"distance_from_the_site_Å": 0.9, "neighbours": {"N": {"count": 2, "shortest_Å": 2.39, "mean_Å": 2.47}, "Si": {"count": 1, "shortest_Å": 2.62, "mean_Å": 2.62}, "Zr": {"count": 6, "shortest_Å": 2.99, "mean_Å": 3.22}}, "charge_e": 0.27, "volume_Å³": 24.9, "moment_μB": 0.0}, "at_the_start": {"neighbours": {"N": {"count": 4, "shortest_Å": 2.16, "mean_Å": 2.37}, "Si": {"count": 1, "shortest_Å": 2.94, "mean_Å": 2.94}, "Zr": {"count": 6, "shortest_Å": 3.11, "mean_Å": 3.33}}, "charge_e": 1.25, "volume_Å³": 20.8, "moment_μB": 0.0, "atoms_near": "N 0.98 -1.58 -1.11; N 0.02 -0.84 2.19; N 2.28 0.30 0.91; N 0.94 1.35 -1.87; N -1.90 2.03 -0.49; Si -2.21 -1.21 -1.52; Zr -0.95 0.93 2.81; Zr 2.94 1.18 -0.82; Zr -1.22 2.02 -2.39; Zr 1.98 -1.58 2.22; Zr 1.22 -0.43 -3.12; Zr -3.41 0.84 0.11"}, "at_the_top": {"neighbours": {"N": {"count": 2, "shortest_Å": 2.16, "mean_Å": 2.3}, "Si": {"count": 1, "shortest_Å": 2.59, "mean_Å": 2.59}, "Zr": {"count": 6, "shortest_Å": 3.37, "mean_Å": 3.43}}, "charge_e": 0.78, "volume_Å³": 25.6, "moment_μB": 0.0, "atoms_near": "N 1.58 -0.82 -1.22; N 0.53 0.19 2.37; Si -1.91 -0.22 -1.73; N -1.15 2.61 0.01; N 1.51 2.26 -1.78; N 2.70 1.37 1.17; Zr -0.70 2.59 -2.04; Zr 0.69 -2.55 -2.12; Zr -0.47 1.94 2.78; Zr 1.71 0.45 -2.97; Zr 2.49 -0.52 2.35; Zr -3.01 1.67 0.34"}, "moving_most_across_the_top": "the guest", "at_the_end": {"neighbours": {"N": {"count": 2, "shortest_Å": 2.19, "mean_Å": 2.24}, "Si": {"count": 1, "shortest_Å": 2.63, "mean_Å": 2.63}, "Zr": {"count": 5, "shortest_Å": 3.11, "mean_Å": 3.34}}, "charge_e": 0.89, "volume_Å³": 23.4, "moment_μB": 0.0}, "jump_Å": 2.31, "neighbours_left_behind": 7, "other_atoms_that_moved_over_1_Å": [], "band": [[0.0, 0.0], [0.1, 0.05], [0.3, 0.18], [0.7, 0.6], [1.1, 0.82], [1.5, 0.64], [1.7, 0.41], [2.0, 0.19], [2.2, 0.1], [2.3, 0.05]], "other_bands'_tops_eV": ["0.82"], "moved_with_spin": false, "rise_in_the_cell's_pressure_from_start_to_top_GPa": 0.34, "estimated_change_at_a_relaxed_volume_eV": {"barrier": -0.02}}, "notes_on_the_results": {"doubts": ["At the start, a host atom lies over 1 Å from its place in the hop of the host's own atom.", "At the end, the guest lies over 1 Å from its place in the hop of the host's own atom."]}}, {"hop": 3, "cell": 2, "between_sites_of": "Zr", "left_the_site": "With no vacancy beside it, the guest slid 2.0 Å off the site.", "doubts": ["At the start, the guest lies over 1 Å from its place in the hop of the host's own atom."], "barrier_eV": {"r²SCAN": 0.94, "PBEsol": 0.71, "RPBE": 0.86}, "end_over_start_eV": {"r²SCAN": 0.56, "PBEsol": 0.15, "RPBE": 0.5}, "substitution_energy_eV": {"r²SCAN": 3.49, "PBEsol": 3.61, "RPBE": 3.44}, "binding_to_the_vacancy_eV": {"r²SCAN": -0.04, "PBEsol": -0.04, "RPBE": 0.05}, "activation_over_the_host's_own_atom_eV": {"r²SCAN": 0.59, "PBEsol": 0.43, "RPBE": 0.36}, "barrier_of_the_host's_own_atom_eV": {"r²SCAN": 0.39, "PBEsol": 0.32, "RPBE": 0.45}, "vacancy's_formation_energy_with_no_guest_eV": {"r²SCAN": 4.47, "PBEsol": 4.95, "RPBE": 3.87}, "log10_of_the_hop's_rate_per_s": {"100 °C": {"r²SCAN": 0.2, "PBEsol": 3.3, "RPBE": 1.3, "spread": 3.1}, "400 °C": {"r²SCAN": 6.1, "PBEsol": 7.8, "RPBE": 6.7, "spread": 1.7}}, "in_r²SCAN": {"with_no_vacancy": {"distance_from_the_site_Å": 2.0, "neighbours": {"Si": {"count": 2, "shortest_Å": 2.65, "mean_Å": 2.7}, "Zr": {"count": 5, "shortest_Å": 2.97, "mean_Å": 3.15}}, "charge_e": null, "moment_μB": 0.0}, "at_the_start": {"neighbours": {"N": {"count": 1, "shortest_Å": 2.3, "mean_Å": 2.3}, "Si": {"count": 1, "shortest_Å": 2.68, "mean_Å": 2.68}, "Zr": {"count": 3, "shortest_Å": 2.88, "mean_Å": 3.09}}, "charge_e": -0.02, "volume_Å³": 29.3, "moment_μB": 0.0, "cell's_moment_μB": 0.7, "atoms_near": "N 0.81 -1.12 1.84; Si -2.65 0.34 0.20; Zr -0.75 -1.77 -2.15; Zr 0.96 0.76 2.78; Si -0.30 1.63 -2.57; N 1.87 2.15 1.27; Si -2.48 0.83 -2.05; Zr 1.97 2.54 -0.91; N 1.36 -2.39 -2.02; N -2.05 -2.62 -0.84; N -2.70 1.88 0.96"}, "at_the_top": {"neighbours": {"N": {"count": 2, "shortest_Å": 2.17, "mean_Å": 2.31}, "Si": {"count": 1, "shortest_Å": 3.01, "mean_Å": 3.01}, "Zr": {"count": 4, "shortest_Å": 2.95, "mean_Å": 3.33}}, "charge_e": 0.9, "volume_Å³": 25.0, "moment_μB": 0.3, "cell's_moment_μB": 0.9, "moment's_size_in_each_method_μB": {"r²SCAN": 0.3, "PBEsol": 0.0, "RPBE": 0.2}, "atoms_near": "N 1.03 0.65 1.79; N -1.99 -0.69 -1.25; N 1.55 -0.69 -2.16; Zr -1.18 0.71 -2.60; Si -2.31 1.92 0.08; N 2.38 -1.84 0.21; N -1.28 -1.67 2.16; N -0.63 -3.29 -0.46; Zr -3.02 -1.18 1.02; Zr 0.12 -0.38 3.39; Zr 2.99 -0.66 1.86"}, "moving_most_across_the_top": "the guest", "at_the_end": {"neighbours": {"N": {"count": 4, "shortest_Å": 2.21, "mean_Å": 2.38}, "Zr": {"count": 8, "shortest_Å": 3.11, "mean_Å": 3.44}}, "charge_e": 1.53, "volume_Å³": 19.2, "moment_μB": 0.0}, "jump_Å": 2.49, "neighbours_left_behind": 3, "other_atoms_that_moved_over_1_Å": [], "band": [[0.0, 0.0], [0.3, 0.14], [0.7, 0.49], [1.3, 0.84], [1.5, 0.86], [1.6, 0.91], [1.6, 0.87], [1.8, 0.99], [2.1, 0.76], [2.4, 0.54], [2.5, 0.52]], "other_bands'_tops_eV": ["0.99"], "moved_with_spin": false, "rise_in_the_cell's_pressure_from_start_to_top_GPa": -0.41, "estimated_change_at_a_relaxed_volume_eV": {"barrier": 0.04}}}, {"hop": 4, "cell": 3, "between_sites_of": "Zr", "no_binding": "The guest's places with and without the vacancy are 1.4 Å apart, so the difference between two sites might count as binding.", "doubts": ["At the start, the guest lies over 1 Å from its place in the hop of the host's own atom.", "Some of these results are doubtful; see the notes after them."], "barrier_eV": {"r²SCAN": 1.37, "PBEsol": 1.18, "RPBE": 1.06}, "end_over_start_eV": {"r²SCAN": -0.35, "PBEsol": -0.64, "RPBE": -0.6}, "substitution_energy_eV": {"r²SCAN": 5.62, "PBEsol": 5.23, "RPBE": 5.11}, "barrier_of_the_host's_own_atom_eV": {"r²SCAN": 2.83, "PBEsol": 2.83, "RPBE": 2.58}, "vacancy's_formation_energy_with_no_guest_eV": {"r²SCAN": 5.22, "PBEsol": 5.4, "RPBE": 4.23}, "log10_of_the_hop's_rate_per_s": {"100 °C": {"r²SCAN": -5.7, "PBEsol": -3.1, "RPBE": -1.5, "spread": 4.2}, "400 °C": {"r²SCAN": 2.9, "PBEsol": 4.3, "RPBE": 5.2, "spread": 2.3}}, "in_r²SCAN": {"with_no_vacancy": {"distance_from_the_site_Å": 0.1, "neighbours": {"N": {"count": 4, "shortest_Å": 2.18, "mean_Å": 2.31}, "Zr": {"count": 5, "shortest_Å": 3.28, "mean_Å": 3.44}}, "charge_e": 1.54, "volume_Å³": 21.1, "moment_μB": 0.0}, "at_the_start": {"neighbours": {"N": {"count": 3, "shortest_Å": 2.09, "mean_Å": 2.18}, "Zr": {"count": 3, "shortest_Å": 3.28, "mean_Å": 3.39}}, "charge_e": 1.51, "volume_Å³": 21.4, "moment_μB": 0.0, "cell's_moment_μB": 0.9, "atoms_near": "N 1.25 0.37 1.63; N -1.19 -1.57 0.89; N -1.39 1.75 0.46; N 2.63 -0.32 -1.53; N -1.12 -1.90 -2.25; N 2.09 -2.26 0.81; Zr -0.52 -0.03 -3.24; Zr -2.48 -2.17 -0.53; Si -3.05 1.42 0.20; N -3.40 -0.11 -0.63; Si 0.26 2.56 -2.41; Zr -0.19 3.46 0.74"}, "at_the_top": {"neighbours": {"N": {"count": 3, "shortest_Å": 2.07, "mean_Å": 2.24}, "Zr": {"count": 3, "shortest_Å": 3.25, "mean_Å": 3.29}}, "charge_e": 1.46, "volume_Å³": 22.1, "moment_μB": 0.0, "cell's_moment_μB": 0.8, "atoms_near": "N 1.40 0.13 1.51; N -1.02 -1.71 0.80; N -1.64 1.84 0.48; N 1.92 0.05 -2.09; N -0.81 -2.05 -2.33; Zr 0.03 -0.08 -3.25; Zr -2.16 -2.34 -0.69; Si -3.13 0.97 0.41; Zr -0.14 3.31 0.56; N -3.50 -0.50 -0.53; Si -0.08 2.83 -2.19"}, "moving_most_across_the_top": "Si, 6.1 Å from the guest", "at_the_end": {"neighbours": {"N": {"count": 4, "shortest_Å": 2.23, "mean_Å": 2.34}, "Zr": {"count": 4, "shortest_Å": 3.33, "mean_Å": 3.54}}, "charge_e": 1.64, "volume_Å³": 19.1, "moment_μB": 0.0}, "jump_Å": 2.55, "neighbours_left_behind": 3, "other_atoms_that_moved_over_1_Å": ["Si 1.7", "N 1.6", "N 1.1", "N 1.1", "Zr 1.1", "Zr 1.1"], "band": [[0.0, 0.0], [0.1, 0.21], [0.1, 1.07], [0.2, 1.36], [0.2, 1.32], [0.2, 1.39], [0.2, 0.92], [0.2, 0.78], [0.9, 1.31], [2.1, 0.03], [2.5, -0.41]], "moved_with_spin": false, "rise_in_the_cell's_pressure_from_start_to_top_GPa": 0.39, "estimated_change_at_a_relaxed_volume_eV": {"barrier": -0.06}}, "notes_on_the_results": {"doubts": ["The motion across the top is chiefly that of other atoms, so the barrier of the hopping atom's own step may differ.", "At the end, a host atom lies over 1 Å from its place in the hop of the host's own atom."]}}], "run_times": ["r²SCAN relaxations and elastic bands in our DFT code, for a hop into a vacancy, 4 runs (111 atoms): 23 to 46 s each on one H200.", "searches for lower electronic states, and single points in r²SCAN, PBEsol and RPBE, in our DFT code, 7 runs (111 to 112 atoms): 25 to 129 s each on one H200.", "a search for paths on the learned potential PET-MAD-S 1.6, 4 runs (111 atoms): 593 to 1,166 s each on 4 vCPUs (AMD EPYC).", "r²SCAN relaxations and elastic bands in our DFT code, for a hop into a vacancy, 4 runs (111 atoms): 43 to 101 s each on one H100.", "searches for lower electronic states, and single points in r²SCAN, PBEsol and RPBE, in our DFT code, 8 runs (111 to 112 atoms): 28 to 159 s each on one H100.", "r²SCAN relaxations in our DFT code, of a guest on the host's site, 4 runs (112 atoms): 171 to 211 s each on 8 vCPUs (AMD EPYC 9755).", "r²SCAN relaxation of an element's crystal in our DFT code, 2 runs (2 atoms): 12 to 18 s each on 8 vCPUs (AMD EPYC).", "PBEsol relaxation of an element's crystal in our DFT code, 2 runs (2 atoms): 8 to 12 s each on 8 vCPUs (AMD EPYC).", "RPBE relaxation of an element's crystal in our DFT code, 2 runs (2 atoms): 9 to 13 s each on 8 vCPUs (AMD EPYC)."]}